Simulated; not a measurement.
{"formula": "Sc2RuP", "space_group": "Amm2", "property": "plasma frequency and Fermi velocity", "method": {"name": "r²SCAN", "program": "The DFT code and BoltzTraP2 26.3.1", "known_error": "In our tests on 28 metals, its plasma frequencies missed the measured ones by 13% in the median and were mostly too high, most of all in the magnets Fe and FeSn, at 1.7 and 2.6 times the measured."}, "notes": ["BoltzTraP2 interpolated the bands from 475 irreducible k-points. The sums over the Fermi surface are at 300 K, without spin–orbit coupling. The plasma frequency is Drude's, unscreened. All electrons are taken to have one mean free path λ, which isn't calculated. Correlations that make electrons heavier are left out."], "values": {"plasma_frequency_eV": 3.12, "rms_fermi_velocity_1e5_m_per_s": 3.45, "resistivity_times_mean_free_path_1e-16_ohm_m2": 18.6, "lowest_plasma_frequency_eV": 2.5, "highest_plasma_frequency_eV": 3.76, "resistivity_times_mean_free_path_along_best_axis_1e-16_ohm_m2": 14.7, "resistivity_times_mean_free_path_along_worst_axis_1e-16_ohm_m2": 28.5}, "structure": {"cell": {"a": 3.787, "b": 3.724, "c": 9.941}, "sites": [["Sc", "2a", 0, 0, 0], ["Sc", "2b", 0.5, 0, 0.2816], ["Ru", "2a", 0, 0, 0.7159], ["P", "2b", 0.5, 0, 0.5634]], "relaxed_in": "r²SCAN", "starting_structure": "a calculated one from the Alexandria database"}, "ground_state": {"method": "r²SCAN", "program": "dft", "energy_above_hull_meV_per_atom": 121, "magnetic_order": "none"}, "notes_on_the_results": {"notes": ["The plasma frequency is 3.76 eV along a, 2.96 along b and 2.50 along c, with a root mean square of 3.12. On their own k-mesh, these sums have 0.55 states per eV and atom at the Fermi level.", "The resistivity times λ is 14.7 × 10⁻¹⁶ Ω m² along a, 17.2 along b and 28.5 along c, with a harmonic mean of 18.6."]}, "run_times": {"this_property": ["r²SCAN single point with band energies, 3 runs (4 atoms, 672 k-points): from 10 s (bands at 192 k-points) to 13 s (bands at 320 k-points) on 4 vCPUs (AMD EPYC), summing to 34 s.", "BoltzTraP2, band interpolation and Boltzmann transport, 2 runs (4 atoms, 3 bands): 3 s (192 irreducible k-points) and 4 s (475 irreducible k-points) on 4 vCPUs (AMD EPYC).", "Together these used 2.7 vCPU-minutes."]}}